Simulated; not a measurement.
{"formula": "Pr2O2Te", "space_group": "I4/mmm", "property": "point defect", "of": {"defect": "F on Te's site"}, "method": {"name": "DD-RSH-CAM supercell at one k-point, with the atoms held where r²SCAN left them after a search in PBEsol, and corrected for its size", "program": "VASP 6.6.1, with our DFT code for the band gap and the permittivities, and pydefect 0.10.1 for the correction", "known_error": "Seventeen donors' levels were 0.19 eV from measured ones on average, but the six deeper than 0.1 eV were 0.4 off and the worst 1.7."}, "notes": ["Charges from +1 to −1 were calculated, in a supercell of 60 atoms whose images lie 11.6 Å apart. There, at one mean-value k-point, away from Γ, VASP relaxed eleven defect structures with PBEsol, and then, with r²SCAN, the best at each charge that the defect held. A relaxation stops, often at its first step in the second functional, once it is predicted to gain under 4 meV more in the first or 8 meV in the second, and that gain is counted. One that runs out of steps may have up to 50 meV left. The size correction (after Kumagai and Oba) uses a static permittivity of 14 to 23 by axis.", "Only the nearest neighbours are listed, so longer bonds may be left out.", "The remaining notes are on the crystal's structure and ground state.", "Pr is calculated as trivalent, with its 4f electrons held in the core, so their moment and levels are left out. Its PAW file is pslibrary's, regenerated with an added f projector that was set by agreement with VASP.", "Pr's filled 4f level can really lie above the anions' bands, and narrow the gap greatly.", "The gap in r²SCAN is usually too narrow, unless a real 4f level lies inside it.", "With spin–orbit coupling a gap in r²SCAN is usually too narrow, so it needn't be nearer the real one than the gap without.", "The ground state's values with spin–orbit coupling are our DFT code's without it, plus the changes that VASP finds in r²SCAN, since our DFT code can't add it with our PAW files that hold 4f electrons in the core."], "caution": "Some of these results are doubtful; see the notes after them.", "values": {"host_band_gap_eV": 2.67, "stable_charges": [1, 0], "transition_levels": [{"charges": "+1/0", "above_valence_band_eV": 2.59, "below_conduction_band_eV": 0.07, "kind": "shallow donor"}]}, "structure": {"cell": {"a": 4.097, "c": 13.063}, "sites": [["Pr", "4e", 0, 0, 0.3406], ["O", "4d", 0, 0.5, 0.25], ["Te", "2a", 0, 0, 0]], "relaxed_in": "r²SCAN", "starting_structure": "a measured one from the Crystallography Open Database"}, "ground_state": {"method": "r²SCAN", "program": "our DFT code", "energy_above_hull_meV_per_atom": 0, "magnetic_order_without_4f_moments": "none"}, "notes_on_the_results": {"notes": ["VASP then ran DD-RSH-CAM on two of the defect's structures and on the perfect cell, with the atoms held. Those are the states that were stable in r²SCAN or might become so, and the hybrid hasn't tested any other charge. The valence-band top is the perfect cell's highest level, moved by r²SCAN's step from its k-point to the true top, and the gap of 2.7 eV is DD-RSH-CAM's by our DFT code. These values leave out spin–orbit coupling, which narrows the ground state's gap by 0.12 eV. The 4f electrons of Pr are held in the core, so any band edge, level or trapping that they would bring is left out. DD-RSH-CAM's share of exact exchange falls from 100% at short range to 16% at long range, which is the inverse of the crystal's electronic permittivity, and is half way between at 0.4 Å.", "As the Fermi level rises through the gap, the defect's charge goes from +1 to 0. (+1/0) is shallow: no deeper state of its electron was found, and a hydrogen-like model with a calculated band mass of 2 free-electron masses binds it by roughly 0.074 eV. No negative state was found to be stable in the gap.", "Counting from the valence-band top, the study from r²SCAN's energies, in HSE06's gap of 2.4 eV, has (+1/0) shallow, about 0.074 eV from the conduction-band bottom by a hydrogen-like model.", "At a charge of +1, it has 2 Pr at 2.41 Å, 2 Te at 3.25 Å and 4 O at 3.53 Å, where Te had 8 Pr at 3.57 Å, 8 O at 3.86 Å and 4 Te at 4.10 Å (of which 6 Pr are now 3.96 to 5.01 Å away, 4 O are now 4.65 Å away and 2 Te are now 4.98 Å away), and lies 1.6 Å off the site.", "In DD-RSH-CAM some of the charge is in a band at a charge of 0, so that state is left out.", "At a charge of −1 the extra electrons spread widely from each of the search's usual starting structures that settled in PBEsol, whose conduction band lies too low. So four distorted starting structures were relaxed again at a k-point where that band lies 0.09 eV higher. None gave a settled structure with those electrons localised in the gap. A DX centre isn't ruled out.", "These further numbers aren't settled. A state at a charge of 0 isn't counted, since some of the charge is in a band. If it is counted, then by DD-RSH-CAM's own states, at +1 and 0, (+1/0) lies 0.48 eV below the conduction-band bottom. The energy of so spread an electron depends on the cell. At its one k-point, the perfect crystal's lowest empty level lies 0.00 eV above the conduction-band bottom, and the electron gains up to 0.26 eV by exchange with itself.", "A shallow level's depth isn't the hybrid's own, since the model takes its mass and permittivity from the study in r²SCAN. In our tests on nine oxides of Zn, Cd or main-group metals, DD-RSH-CAM's gap was always wider than the measured one, by 0.7 eV on average. So this gap may be too wide, and levels may lie nearer one edge or both than is given.", "The remaining notes are on the crystal's structure and ground state.", "The ground state's band edges weren't searched for again with spin–orbit coupling, so its gap with that may be too wide."]}, "run_times": {"this_property": ["Our DFT code, r²SCAN DFPT permittivity and Born charges with their ground state (5 atoms, 147 k-points, 256-point k-mesh for the field's response in a reduced basis, 1,872-point k-mesh for the sum of the electric susceptibility): 1.8 min on 4 vCPUs (AMD EPYC 9R45).", "Our DFT code, RPA@r²SCAN dielectric matrix at one q-point with its ground state (5 atoms, 9 k-points, 984 empty bands, 150 eV screening cutoff): 9 s on 16 vCPUs (Intel Xeon).", "Our DFT code, DD-RSH-CAM single point (5 atoms, 147 k-points): 14 s on 16 vCPUs (AMD EPYC).", "Our DFT code, DD-RSH-CAM's screened stand-in single point with band energies (5 atoms, 147 k-points, bands at 4 k-points): 42 s on 16 vCPUs (AMD EPYC).", "Our DFT code, r²SCAN single point (5 atoms, 100 k-points): 9 s on 4 vCPUs (Intel Xeon).", "Our DFT code, HSE06 single point with band energies (5 atoms, 147 k-points, bands at 4 k-points): 44 s on 16 vCPUs (AMD EPYC).", "Our DFT code, r²SCAN single point with band energies (5 atoms, 147 k-points, bands at 4 k-points): 11 s on 4 vCPUs (Intel Xeon).", "Our DFT code, r²SCAN DFPT Γ-point phonons, permittivity and Born charges with their ground state (5 atoms, 147 k-points, 256-point k-mesh for the field's response in a reduced basis, 1,872-point k-mesh for the sum of the electric susceptibility): 3.2 min on 4 vCPUs (Intel Xeon).", "pydefect, finite-size charge corrections, 11 runs: 2 to 4 s each on 4 vCPUs, summing to 33 s.", "Its runs, timed or not, include those on the perfect crystal, and the semilocal search for the defect's structures."]}}